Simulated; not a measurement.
{"formula": "Pd7S4", "space_group": "P2_12_12", "property": "relaxed structure and formation energy", "method": {"name": "r²SCAN", "program": "dft", "known_error": "On compounds other than oxides and halides in our tests, it missed measured formation enthalpies by 0.06 eV per atom and volumes by 1.6% on average. Its competing phases and elements may have used any of our builds. Put on one zero, their energies agreed within 0.13 meV per atom in nine of ten, but about one magnetic run in fifty ended in another state."}, "notes": ["A learned potential took the relaxation's first steps, and DFT finished it. No distortion of lower symmetry was looked for, except any that an order of spins or orbitals brings, so the crystal may be unstable against one.", "The hull is built from a list of measured and predicted phases of these elements, in the same method. Most of those were relaxed by a learned potential and then loosely by DFT, which in a few left the potential's cell as it was.", "In our tests the cohesive energies of 22 transition metals missed by 0.4 eV per atom on average, and a compound carries its elements' errors in proportion.", "The states at the Fermi level are averaged over about 0.1 eV.", "A label such as Pd1 counts that element's sites, in the structure's order.", "Our list of phases has no other structure of this formula, so none was compared."], "values": {"formation_energy_eV_per_atom": -0.335, "energy_above_hull_meV_per_atom": 27, "cohesive_energy_eV_per_atom": 4.02, "band_gap_eV": 0.0, "states_at_fermi_level_per_eV_per_atom": 0.42, "unenhanced_sommerfeld_coefficient_mJ_per_K2_per_mol_of_atoms": 0.99, "density_g_per_cm3": 8.17, "volume_Å3_per_atom": 16.13, "magnetic_order": "none", "dimensions_of_bonding": 3, "is_polar": false, "nearest_neighbours_Å": {"Pd–S": 2.29}, "neighbours": {"Pd1": "4 S (1 at 2.40, 1 at 2.41 and 2 at 2.67 Å) and 6 Pd (2 at 2.84, 2 at 2.87 and 2 at 2.97 Å)", "Pd2": "3 S (1 at 2.35, 1 at 2.36 and 1 at 2.55 Å) and 4 Pd at 2.68 to 2.87 Å [1 more S at 3.01 Å]", "Pd3": "2 S at 2.29 and 2.31 Å (167° apart) and 5 Pd at 2.68 to 2.97 Å", "Pd4": "3 S (1 at 2.32, 1 at 2.36 and 1 at 2.48 Å) and 4 Pd at 2.71 to 2.84 Å [1 more S at 3.27 Å]", "S1": "6 Pd at 2.40 to 2.55 Å", "S2": "4 Pd (2 at 2.31 and 2 at 2.32 Å)", "S3": "5 Pd (4 at 2.29 to 2.36 and 1 at 2.67 Å)"}, "lowest_mixture_of_other_formulas": [{"formula": "Pd16S7", "space_group": "I-43m", "share_of_atoms": 0.697, "formation_energy_eV_per_atom": -0.315, "structure_is_from": "the Materials Project"}, {"formula": "PdS", "space_group": "P4_2/m", "share_of_atoms": 0.303, "formation_energy_eV_per_atom": -0.467, "structure_is_from": "the Materials Project"}], "energy_above_that_mixture_meV_per_atom": 27}, "structure": {"cell": {"a": 6.965, "b": 10.593, "c": 4.808}, "sites": [["Pd", "2a", 0, 0, 0.1749], ["Pd", "4c", 0.0808, 0.2209, 0.4985], ["Pd", "4c", 0.1235, 0.6312, 0.8406], ["Pd", "4c", 0.1909, 0.4124, 0.1582], ["S", "2a", 0, 0, 0.6735], ["S", "2b", 0, 0.5, 0.5025], ["S", "4c", 0.1788, 0.7773, 0.1832]], "relaxed_in": "r²SCAN", "before_relaxation": {"source": "a guess, made by putting other elements into another crystal's structure, and relaxing or resizing it with learned potentials", "space_group": "P2_12_12", "cell": {"a": 6.992, "b": 10.467, "c": 4.854}, "sites": [["Pd", "2a", 0, 0, 0.1723], ["Pd", "4c", 0.0868, 0.2199, 0.5021], ["Pd", "4c", 0.1195, 0.6327, 0.8466], ["Pd", "4c", 0.1929, 0.4142, 0.1661], ["S", "2a", 0, 0, 0.6713], ["S", "2b", 0, 0.5, 0.5085], ["S", "4c", 0.173, 0.7834, 0.1842]]}}, "notes_on_the_results": {"notes": ["Through its 2 to 4 S, each Pd shares edges with 0 to 4 Pd, and corners with 7 to 11 Pd (Pd–S–Pd 87 to 180°).", "The formation energy is relative to fcc Pd (ferromagnetic in r²SCAN, unlike the real metal; the moments lower that metal by about 10 meV per Pd atom) and orthorhombic S₈.", "The relaxed crystal is itself among the listed phases, one built by analogy with a form of Pd₇Se₄.", "No lower state came from starting with parallel spins."]}, "run_times": {"relaxation_and_ground_state": ["The learned potential PET-MAD, first guess at the structure, which DFT may not use (22 atoms): 11 s on 4 vCPUs (AMD EPYC).", "r²SCAN single point, 2 runs (22 atoms): 29 s (108 k-points, light settings) and 42 s (36 k-points, spin-polarised) on 4 vCPUs (AMD EPYC).", "r²SCAN single point, 3 runs (22 atoms): from 23 s (108 k-points, spin-polarised, light settings) to 28 s (240 k-points) on 16 vCPUs (AMD EPYC), summing to 75 s.", "r²SCAN relaxation (22 atoms, 120 k-points, 6 steps): 29 s on 16 vCPUs (AMD EPYC).", "r²SCAN single point with band energies (22 atoms, 126 k-points, bands at 130 k-points): 44 s on 16 vCPUs (AMD EPYC).", "Together these used 45 vCPU-minutes."]}}